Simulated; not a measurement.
{"material": "amorphous Sn₅₅In₃₉W₆ oxide", "nominal_atomic_percent": {"In": 13.61, "O": 65.1, "Sn": 19.2, "W": 2.09}, "how_its_cells_were_made": "The learned potential PET-MAD-S 1.6 cooled 6 melts of about 102 atoms (starting temperature 3500 to 3800 K) at 76 to 84 K/ps, with its pressure corrected to DFT's, to 45% of their starting temperature, and then to 300 K in a few ps. VASP, in r²SCAN+rVV10 without spin, then relaxed each glass's atoms and volume at 0 K. Springs kept the hot anions from pairing. So fast a quench leaves more disorder than a real glass has, and the composition may really crystallise or unmix.", "cell": "Number 2 of 6. One cell's values scatter about the glass's.", "atoms_in_the_cell": {"In": 14, "O": 67, "Sn": 20, "W": 2}, "structure": {"method": "A learned potential's quench, last relaxed in r²SCAN+rVV10 by our DFT code.", "cubic_cell_side_angstrom": 11.07, "positions_angstrom": {"In": [[6.22, 10.93, 6.29], [4.45, 7.53, 5.06], [8.93, 10.22, 1.15], [7.5, 5.16, 2.72], [0.88, 2.37, 4.16], [10.42, 0.94, 9.49], [2.81, 0.77, 10.29], [4.05, 4.74, 7.64], [8.0, 8.22, 5.02], [10.59, 7.87, 2.94], [9.08, 5.72, 7.95], [1.32, 6.6, 7.0], [3.88, 0.26, 4.03], [6.5, 4.65, 10.3]], "O": [[5.21, 6.3, 6.77], [8.21, 4.78, 6.26], [3.6, 2.21, 0.53], [4.88, 0.24, 9.97], [9.15, 10.52, 10.17], [4.01, 9.26, 3.41], [6.11, 11.03, 1.26], [10.11, 10.56, 7.71], [3.52, 1.96, 8.47], [4.64, 8.55, 9.36], [9.67, 2.4, 10.76], [4.1, 6.0, 3.52], [4.19, 4.68, 10.01], [1.95, 2.15, 5.97], [2.4, 6.83, 5.27], [6.7, 6.63, 9.44], [1.67, 7.75, 2.54], [7.47, 8.81, 0.42], [6.0, 3.75, 8.05], [2.58, 10.41, 8.76], [10.3, 3.77, 8.39], [4.66, 4.06, 1.61], [6.86, 9.45, 8.84], [2.15, 8.35, 10.79], [6.17, 2.62, 10.5], [10.22, 8.61, 4.86], [0.88, 1.49, 8.24], [8.27, 10.26, 5.72], [2.44, 5.45, 1.27], [1.6, 3.52, 10.64], [8.61, 0.99, 2.18], [4.96, 8.58, 1.04], [7.21, 1.81, 5.33], [6.98, 5.95, 0.91], [6.28, 4.48, 4.18], [8.13, 9.58, 3.02], [0.83, 0.52, 10.89], [10.88, 3.56, 5.49], [1.92, 0.63, 3.54], [0.14, 5.91, 3.61], [5.85, 8.85, 6.24], [0.4, 5.83, 9.67], [3.05, 6.67, 8.51], [4.58, 3.58, 5.82], [2.85, 10.68, 1.21], [6.91, 0.95, 7.88], [4.18, 0.33, 6.08], [10.47, 6.17, 6.49], [0.96, 8.24, 8.46], [10.14, 0.82, 4.59], [10.02, 7.56, 0.85], [8.73, 6.57, 3.83], [6.28, 7.72, 3.85], [8.14, 7.73, 7.2], [9.51, 7.76, 9.42], [6.12, 10.86, 4.07], [4.76, 2.0, 3.19], [1.42, 10.36, 6.05], [8.67, 5.17, 9.92], [2.35, 3.91, 3.65], [3.33, 8.71, 6.91], [7.28, 3.23, 1.63], [0.14, 2.14, 2.2], [8.99, 3.8, 3.54], [10.02, 4.63, 1.15], [10.83, 9.88, 1.99], [2.02, 4.65, 7.37]], "Sn": [[9.32, 2.84, 1.74], [9.8, 5.11, 4.84], [6.07, 9.34, 2.7], [8.16, 0.51, 4.09], [8.78, 9.38, 8.48], [5.49, 1.83, 8.82], [6.63, 3.6, 5.97], [4.37, 3.95, 3.77], [10.58, 10.35, 5.74], [2.1, 5.94, 3.43], [5.84, 9.73, 10.63], [10.61, 4.19, 10.38], [0.74, 3.21, 7.21], [6.09, 7.73, 7.88], [0.33, 7.63, 10.36], [1.0, 0.35, 1.79], [2.48, 0.59, 7.12], [8.25, 7.01, 10.91], [5.62, 2.07, 1.35], [3.04, 8.76, 1.56]], "W": [[2.92, 8.5, 8.58], [3.16, 4.11, 0.33]]}}, "density": {"method": "The volume that VASP's r²SCAN+rVV10 gave after the learned potential's quench.", "known_error": "It was 4% from the measured density (root mean square) in 45 oxide glasses and dense films.", "g_per_cm3": 6.64}, "thermal_conductivity": {"method": "Calculated by the harmonic theory of Allen and Feldman, in r²SCAN+rVV10 without spin, by our plane-wave PAW DFT code. That relaxed the cell's atoms again at its volume, to 0.003 eV/Å, and found its force constants by perturbation theory, at 500 eV and Γ. They were interpolated to 4×4×4 wavevectors, with the long-ranged forces of the Born charges. A mode's diffusivity sums its couplings to the others by the heat flux, and we gave that sum's delta function a Gaussian's standard deviation of 1 meV, which is four spacings of the lower half of the modes. The modes have Bose–Einstein statistics, and the structure is frozen at every temperature. Anharmonicity, the long free paths of sound waves, any electrons' heat and a film's interfaces are left out.", "known_error": "It usually reads low, and it failed its check on films. For about 55 bulk oxide glasses at room temperature, it gave a median 0.8 of the measured value, and 0.65 to 1.1 for eight in ten. About a quarter of those were measured as diffusivities, which we multiplied by our own heat capacities. For 19 oxide and nitride films the median was 0.8 too, but that range was 0.5 to 1.6, and it predicted the changes between one laboratory's films no better than assuming none. In–Zn and In–Ga–Zn oxides read 0.45 to 0.75, and no oxide of Hf or Zr could be checked. Other temperatures are nearly unchecked, and the cold values can be much lower still, as Si₃N₄'s was at 100 K.", "at_300_k_w_per_m_k": 0.734, "along_x_y_and_z_at_300_k_w_per_m_k": [0.736, 0.687, 0.78], "by_temperature_w_per_m_k": {"100 K": 0.414, "150 K": 0.542, "200 K": 0.63, "250 K": 0.691, "300 K": 0.734, "400 K": 0.788, "500 K": 0.817, "600 K": 0.834}}, "dielectric_response": {"method": "Perturbation theory in r²SCAN+rVV10 by our DFT code, on a shifted 2×2×2 mesh, with the ions' part from the harmonic modes at Γ. One soft mode can dominate that part in a cell.", "known_error": "These weren't themselves checked against measurements. In 356 oxide cells both constants were a median 2% above those of a method in VASP, whose static constant erred by about 25% against measured oxides. That one was 1.6 to 1.8 times too high for five of nine films with much La or Zr, and only 0.4 to 0.6 of the four highest measured constants, those of Nb₂O₅, SrTa₂O₆, LaLuO₃ and a bismuth borate.", "electronic_dielectric_constant": 4.28, "static_dielectric_constant": 15.1, "mean_born_charges_e": {"In": 3.43, "O": -2.09, "Sn": 4.03, "W": 5.59}}, "run_times": ["r²SCAN+rVV10 relaxation, perturbation theory with a field and Allen–Feldman sums in our DFT code (103 atoms): 739 s on 16 vCPUs (AMD EPYC)."]}